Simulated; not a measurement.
{"property": "XPS core-level shifts at a defect", "host": "Hf₀.₅Zr₀.₅O₂ in hafnia's polar orthorhombic form, with Hf and Zr in alternate (001) planes", "formula": "HfZrO4", "space_group": "Pc", "defect": "F on a site of O next to Ti on a site of Hf", "symbol": "F_O–Ti_Hf(+1)", "charge": 1, "series": ["Core-level shifts of F in Hf₀.₅Zr₀.₅O₂ in hafnia's polar orthorhombic form, with Hf and Zr in alternate (001) planes", "Core-level shifts of Ti in Hf₀.₅Zr₀.₅O₂ in hafnia's polar orthorhombic form, with Hf and Zr in alternate (001) planes", "Core-level shifts of the host's atoms around a guest on a site of O next to Ti on a site of Hf in Hf₀.₅Zr₀.₅O₂ in hafnia's polar orthorhombic form, with Hf and Zr in alternate (001) planes"], "method": "Every value is calculated by DFT, and not measured, in the plane-wave PAW program VASP 6.6.1. The cell has 144 sites, on a lattice from r²SCAN in our DFT code, with one mean-value k-point, a cutoff of 410 eV and the PAW files F, Hf_sv_GW, O, Ti_sv and Zr_sv. The start is the lowest state of this charge in an earlier search of many sites, shapes and spins, in r²SCAN and HSE06. Its relaxation is in the meta-GGA r²SCAN, as a closed shell. That state's bonds, charges and core levels are used to choose at most three atoms, within 5.5 Å of the defect. On that structure, r²SCAN, the screened hybrid HSE06 and the GGA PBEsol give each one's binding energy as the difference of two total energies (ΔSCF), without and with a whole core hole. Its electron leaves the cell, the valence electrons relax, and the atoms and the other core electrons are held. The hole has no spin, and there is no spin–orbit coupling. Such an energy holds a constant of the PAW file, so only its shift is given, from a reference in the same supercell. Our own code aligns each cell with the perfect one by its far atoms' core levels, and takes out the potential of a charged defect's images, as Kumagai and Oba's point charges (Phys. Rev. B 89, 195205) in the crystal's calculated static permittivity. Bader charges are from critic2, with the smooth valence density summed in the whole density's basins, so they can differ from all-electron ones. The warm-ups start from neutral atoms' density, which in a charged cell draws a harmless warning from VASP's mixer (BRMIX).", "definitions": "A positive shift is to a higher binding energy. It's that between two peaks of one sample, with one Fermi level, in the limit of few defects. A defect that moves the Fermi level also moves all the peaks together, which isn't counted. A charged defect's own potential is counted, with no screening by free carriers or by a nearby defect of the other sign. The initial-state part is from the Kohn–Sham core level in the ground state, and the screening part is the rest, which is negative where the electrons screen the hole better than at the reference. The final state is the one that an SCF with a closed shell reached, and there are no satellites, widths or intensities. Few atoms lie beside a dilute defect, so a shift doesn't show that its peak could be seen. A small v is a vacancy.", "lab_check": "This method missed its lab check, whose mark was a mean miss of 25%. On 36 shifts of a host's atom with one or two known bonds changed, r²SCAN's mean miss was 0.63 eV, or 56% of the measured shifts' mean size (59% in HSE06 and 52% in PBEsol). Of the 34 that were measured at 0.3 eV or more, it gave 33 the right sign and 1 almost no shift, but it gave the smaller shift of Si–H in silicon the wrong sign. All are lines of O, C, Si, Ge or As, so no metal's line was checked, and none was measured at a lone defect in a bulk crystal. They are of the same bond at a surface, at an interface or in a film, where its strain, screening and charge differ. Our shift was too large in 13 of the 14 where our defect was charged (mostly O–H), and too small in 15 of the 22 where it was neutral. On 6 shifts between two forms of a guest, mostly in heavily doped or implanted samples, r²SCAN's mean miss was 2.55 eV (89%), with every sign right. Most of that miss is from two shifts in SiO₂ between forms of opposite charge, which it made about 2.5 times too large.", "known_error": "In our tests in r²SCAN, a cell about twice as large moved 35 shifts at 16 charged defects by a mean 0.02 eV (1.5% of their mean size) and at most 0.08, and 12 shifts at 6 neutral ones by a mean 0.04 eV (6%) and at most 0.15, at a deep defect in silicon. A cutoff of 600 eV with harder PAW files for the light elements moved 20 shifts by a mean 0.01 eV (0.7%). Like atoms' core levels in the perfect cells differ by up to 0.04 eV, and mostly by under 0.01, so a shift of under 0.1 eV means little. Searching 61 defects again, with three times the random moves, found a lower state at 7 of their 183 stable charges (4%).", "notes": ["In our tests on a few gas molecules, this PAW file for Hf, with its frozen core, made Hf 4f shifts from the HfO₂ molecule's line about 0.3 eV (19%) larger than all-electron ΔSCF's in PySCF."], "lines": [{"line": "F 1s", "atom": "F1", "which": "the defect's own F", "neighbours_in_r²SCAN": "1 Hf at 2.11 Å, 1 Zr at 2.27 Å, 1 Ti at 2.34 Å and 5 O at 2.45 to 2.71 Å", "Bader_charge_in_r²SCAN_e": -0.8, "against": "the line of F_O(+1) in the same crystal", "shift_eV": {"r²SCAN": -0.37, "HSE06": -0.35, "PBEsol": -0.36}, "agreement_between_methods": "The three methods agree on the sign. They span 0.02 eV, or 6% of their mean size.", "parts_in_r²SCAN_eV": {"initial_state": -0.31, "screening": -0.06}, "alignment_and_images_included_in_r²SCAN_eV": -0.05, "reference_sites_in_r²SCAN": [{"neighbours": "2 Hf at 2.14 to 2.28 Å, 1 Zr at 2.32 Å and 5 O at 2.49 to 2.73 Å", "Bader_charge_e": -0.81}]}, {"line": "Ti 2p", "atom": "Ti2", "which": "the defect's own Ti", "neighbours_in_r²SCAN": "6 O at 1.87 to 2.25 Å and 1 F at 2.34 Å", "Bader_charge_in_r²SCAN_e": 2.32, "against": "the line of Ti_Hf(0) in the same crystal", "shift_eV": {"r²SCAN": 0.17, "HSE06": 0.16, "PBEsol": 0.17}, "agreement_between_methods": "The three methods agree on the sign. They span 0.01 eV, or 6% of their mean size.", "parts_in_r²SCAN_eV": {"initial_state": 0.11, "screening": 0.06}, "alignment_and_images_included_in_r²SCAN_eV": 0.14, "reference_sites_in_r²SCAN": [{"neighbours": "7 O at 1.87 to 2.41 Å", "Bader_charge_e": 2.32}]}, {"line": "Hf 4f", "atom": "Hf7", "which": "the Hf whose bonds the defect changes most, or one of several such, which is on or near a site of its own, 2.1 Å from the nearest part of the defect", "neighbours_in_r²SCAN": "6 O at 2.09 to 2.21 Å and 1 F at 2.11 Å", "Bader_charge_in_r²SCAN_e": 2.67, "against": "the line of Hf in the perfect crystal", "shift_eV": {"r²SCAN": 0.39, "HSE06": 0.41, "PBEsol": 0.37}, "agreement_between_methods": "The three methods agree on the sign. They span 0.04 eV, or 10% of their mean size.", "parts_in_r²SCAN_eV": {"initial_state": 0.35, "screening": 0.04}, "alignment_and_images_included_in_r²SCAN_eV": 0.09, "reference_sites_in_r²SCAN": [{"neighbours": "7 O at 2.04 to 2.25 Å", "Bader_charge_e": 2.66}]}], "structure_in_r²SCAN": {"shape": "One F lies on a 3-fold site of O, with 1 Hf at 2.11 Å, 1 Zr at 2.27 Å, 1 Ti at 2.34 Å and 5 O at 2.45 to 2.71 Å. One Ti lies on a 7-fold site of Hf, with 6 O at 1.87 to 2.25 Å and 1 F at 2.34 Å. Those two atoms are 2.34 Å apart. The site of O that holds F is of kind 3 of 4, which has 2 Hf at 2.04 to 2.13 Å and 1 Zr at 2.17 Å in the perfect crystal.", "largest_force_eV_per_Å": 0.03, "triplet_above_the_closed_shell_at_this_structure_and_k_point_eV": 3.82, "nearest_and_most_shifted_atoms": {"columns": "atom, x, y and z (Å from the defect's middle), Bader charge (e), and initial-state shift (eV; F 1s, Hf 4f, O 1s, Ti 2p and Zr 3d) from its own site in the perfect crystal, or for one of the defect's own atoms from its reference", "rows": ["F1 0.948 -0.558 -0.395 -0.80 -0.31", "Ti2 -0.948 0.558 0.395 +2.32 +0.11", "O3 -1.657 -0.999 -0.353 -1.23 +0.53", "O4 -2.190 1.463 1.541 -1.27 +0.49", "O5 -0.331 -0.472 1.996 -1.27 +0.32", "O6 0.126 1.697 -0.892 -1.30 +0.30", "Hf7 1.857 -2.302 0.360 +2.67 +0.35", "O8 0.390 1.872 1.579 -1.31 +0.14", "O9 -2.474 1.540 -0.931 -1.31 +0.00", "Zr10 1.485 0.552 -2.295 +2.67 +0.25", "O11 3.494 -1.174 -0.401 -1.32 +0.19", "O12 0.239 -3.121 -0.911 -1.34 +0.22", "O13 2.796 1.488 -0.943 -1.34 +0.21", "O14 -0.286 -0.474 -2.950 -1.31 +0.15", "O15 2.312 -1.193 2.100 -1.32 +0.15", "O16 2.311 -1.184 -2.944 -1.31 +0.14", "O17 3.057 -3.560 1.583 -1.33 +0.29", "O18 -2.402 -3.460 -0.917 -1.35 +0.23"]}, "references": {"F_O(+1)": "One F lies on a 3-fold site of O, with 2 Hf at 2.14 to 2.28 Å, 1 Zr at 2.32 Å and 5 O at 2.49 to 2.73 Å. The site of O that holds F is of kind 3 of 4, which has 2 Hf at 2.04 to 2.13 Å and 1 Zr at 2.17 Å in the perfect crystal.", "Ti_Hf(0)": "One Ti lies on a 7-fold site of Hf, with 7 O at 1.87 to 2.41 Å."}, "primitive_cell_Å": ["0.0000 5.0511 0.0000", "-0.0077 0.0000 5.0781", "5.2654 0.0000 -0.0080"], "supercell_matrix": [[-2, 1, -1], [1, -2, -1], [-1, -2, 1]], "nearest_image_Å": 12.5}, "run_times": ["r²SCAN relaxation in VASP, with core levels and a triplet's single point, 3 runs (144 atoms): 876 to 2,182 s each on 16 vCPUs (AMD EPYC, Intel Xeon).", "r²SCAN relaxation of the perfect cell in VASP, with core levels (144 atoms): 748 s on 16 vCPUs (AMD EPYC).", "r²SCAN single point in VASP, and its Bader charges in critic2, 4 runs (144 atoms): 203 to 267 s each on 16 vCPUs (AMD EPYC, Intel Xeon).", "r²SCAN single points without a core hole and with each, in VASP, from a semilocal warm-up, 5 runs (144 atoms): 438 to 1,350 s each on 16 vCPUs (AMD EPYC, Intel Xeon).", "HSE06 single point without a core hole, in VASP, from a semilocal warm-up, 4 runs (144 atoms): 1,034 to 2,058 s each on 16 vCPUs (AMD EPYC, Intel Xeon).", "HSE06 single point with a core hole, in VASP, from a semilocal warm-up, 10 runs (144 atoms): 953 to 14,385 s each on 16 vCPUs (AMD EPYC, Intel Xeon).", "PBEsol single points without a core hole and with each, in VASP, from a semilocal warm-up, 5 runs (144 atoms): 162 to 944 s each on 16 vCPUs (AMD EPYC, Intel Xeon).", "PBEsol single point without a core hole, in VASP, from a semilocal warm-up (144 atoms): 122 s on 16 vCPUs (AMD EPYC)."]}